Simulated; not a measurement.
{"formula": "ZrCu7Ga5", "space_group": "Imm2", "property": "optical response and colour of a metal", "method": {"name": "r²SCAN", "program": "dft", "known_error": "In our tests on 21 metals, its reflectance near 633 nm missed the measured one by 4 percentage points in the median, but by 19 to 28 in copper, TiN and AuAl₂, and in an earlier test by 38 in VN."}, "notes": ["The spectrum is that of independent particles, without local fields or spin–orbit coupling. The free electrons' damping isn't calculated, but taken as 0.1 eV. The transitions between bands are smeared by 0.1 eV, and their lifetimes, which would smooth peaks and dips, are left out.", "A reflectance is a flat surface's at normal incidence, and the colour is that of its mirror reflection in daylight. They and ε are means over polarisations. The film is free-standing and has that mean ε, and the sunlight is AM1.5G. The sphere is far smaller than the wavelength, and a value for a range is a mean over photon energy. The dip is the lowest clear local minimum from 390 to 750 nm, and its place is only rough.", "r²SCAN puts the filled d bands of Cu too high, so any transitions from them begin too low, in a true metal by some tenths of an eV.", "The lowest plasmon is taken as the first energy at which ε₁ rises through zero with an ε₂ under 2, or under 5 if that zero is sharp. The strongest peak of energy loss can lie far higher. Over 8 eV ε₁ often grazes zero, so the plasmon can be many eV wide, and another zero could have counted. Its energy hasn't been tested against measurement."], "structure": {"cell": {"a": 4.987, "b": 8.363, "c": 8.48}, "sites": [["Zr", "2a", 0, 0, 0], ["Cu", "2b", 0, 0.5, 0.299], ["Cu", "4d", 0, 0.2724, 0.5017], ["Cu", "8e", 0.2487, 0.2528, 0.7556], ["Ga", "2a", 0, 0, 0.3519], ["Ga", "2a", 0, 0, 0.6643], ["Ga", "2b", 0, 0.5, 0.6869], ["Ga", "4d", 0, 0.3442, 0.0103]], "relaxed_in": "r²SCAN", "starting_structure": "a guess, made by putting other elements into another crystal's structure, and relaxing or resizing it with learned potentials"}, "values": {"unscreened_plasma_energy_of_free_electrons_eV": 4.75, "least_unscreened_plasma_energy_over_polarisations_eV": 4.36, "polarisation_of_plasmon_and_onset": "along a", "lowest_plasmon_eV": 14.84, "interband_onset_eV": null, "reflectance_percent": {"450 nm": 54, "550 nm": 55, "633 nm": 61, "650 nm": 61}, "permittivity_at_633_nm": {"ε1": -5.0, "ε2": 22}, "dip_in_reflectance": {"wavelength_nm": 500, "reflectance_percent": 51}, "interband_ε2": {"0.5 eV": 99, "0.75 eV": 69, "1 eV": 40, "1.25 eV": 30, "1.5 eV": 23, "2 eV": 21, "3 eV": 20, "5 eV": 8.8}, "plasmonic_quality_−ε1/ε2_at_633_nm": 0.23, "colour_CIELAB": {"L*": 79, "a*": 5, "b*": 2, "C*": 5}, "sunlight_absorbed_by_an_opaque_piece_percent": 36, "daylight_through_a_10_nm_film_percent": 24, "width_of_hyperbolic_range_eV": 0.0, "absorption_of_a_small_sphere_in_water_um2_per_um3": {"400 to 700 nm": 13, "700 to 1350 nm": 4.6}, "mean_interband_ε2_from_800_to_2500_nm": 48}, "ground_state": {"method": "r²SCAN", "program": "dft", "energy_above_hull_meV_per_atom": 8, "magnetic_order": "none"}, "notes_on_the_results": {"notes": ["The free electrons' plasma energy is 4.75 eV (5.4 along a, 4.4 along b and 4.5 along c). The plasmon is given for light polarised along a, where the crystal conducts best. With the transitions between bands, the lowest plasmon lies at 14.84 eV, where that polarisation's ε₁ rises through zero and ε₂, with the free electrons' part, is 0.81.", "Up to 8 eV, the mean ε₂ of the transitions between bands has a local peak of 21 at 2.9 eV. For light polarised along a, the ε₂ of the transitions between bands is already over 1 at 0.3 eV, the lowest energy that is looked at, so no onset is given. A clear window, in which it stays under 1 just above the plasmon, is looked for only where the plasmon lies under 5 eV.", "At 633 nm, by axis, ε is −12 + 17i along a, 1.7 + 20i along b and −4.9 + 29i along c. Depending on the polarisation, it reflects 67% along a, 53% along b and 63% along c, a contrast of 15 points by the unrounded values.", "The absorption of a small sphere of it in water has no strong, clear peak between 0.5 and 5 eV, but rises to 60 μm² per μm³ by 5 eV. The sphere's plasmon needs ε₁ near −3.5 and a small ε₂.", "From 1.52 eV to 2.88 eV, ε₁ is negative for one polarisation and positive for another. But to count as hyperbolic it has to be larger in size than ε₂ in both, and no such range is 0.05 eV wide. Within that stretch it comes nearest at 2.37 eV, where ε is −3.9 + 12i along a, 5.6 + 18i along b and −2.3 + 20i along c."]}, "run_times": {"this_property": ["r²SCAN single point with independent-particle optics (13 atoms, 360 k-points, 169 bands, k·p interpolation between the k-points): 3.4 min on 4 vCPUs (AMD EPYC)."]}}